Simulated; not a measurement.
{"formula": "ZnInCrSe4", "space_group": "Imma", "property": "lattice thermal conductivity", "of": {"temperature_K": 600}, "method": {"name": "the phonons' Boltzmann equation with three-phonon, four-phonon and isotope scattering but none by spins, and wave-like tunnelling between branches, on forces from r²SCAN", "program": "The DFT code, phono3py 4.13 and FourPhonon 1.3, with our own scripts for the force constants", "known_error": "In our test of r²SCAN near 300 K on 44 crystals that are bonded in three dimensions, it lay typically 13% above single crystals' measured values and 50% above polycrystals', and one in ten was off by a factor of 2. None of those was a metal or a magnet, or held hydrogen."}, "notes": ["The crystal is taken as perfectly ordered, and any mixing of its elements on one kind of site, as in a solid solution, would usually lower the conductivity, and greatly if their masses differ widely.", "The conductivity is a mean over directions, for the perfect lattice as it is at 0 K, whether or not that survives to this temperature.", "The force constants were fitted to the forces in 50 randomly displaced supercells, with Born charges found by perturbation theory with PBEsol+U, on the crystal as relaxed in that, with a U of 2.8 eV on Cr.", "The forces are those of the antiferromagnetic state that was calculated, at 0 K. Heat that the spins carry is left out, and so is their scattering of phonons. That scattering would lower the lattice's part, above all where the spins are disordered. In our test at 300 K, MnF₂, MnO and MnTe, and NiO and Fe₂O₃ with a U, came out at 0.7 to 1.4 times their measured conductivities, but Cr₂O₃ at 3.4 times.", "The strongest bonds set the cubic forces' share, which says little of a loosely held atom.", "The carriers' medians are weighted by the heat that each mode carries, and that of the free path needn't be the product of the other two. These medians follow whichever modes still carry the heat, so more scattering can raise them.", "Branches are counted from the lowest at each wavevector.", "The phonons' mesh has 490 wavevectors, and a listed mode's share of the heat is that of all its equivalent wavevectors together. The modes nearest Γ also stand for the longer waves that the mesh misses, so their shares, and those of the lowest frequencies, depend on the mesh.", "Tunnelling between branches is in the conductivity, and is left out of the shares of the heat and of the medians.", "An element's sites are numbered in the order in which the structure lists them.", "The heat capacity and the diffusivity too are the vibrations' alone.", "Wavevectors q are in the reciprocal axes of the conventional cell.", "The remaining notes are on the crystal's structure and ground state.", "r²SCAN can choose the wrong magnetic order, or give one to a crystal that really has none."], "caution": "The crystal's structure or ground state is in some doubt; see the notes after the results.", "structure": {"cell": {"a": 7.636, "b": 7.681, "c": 10.932}, "sites": [["Zn", "4e", 0, 0.25, 0.6231], ["In", "4a", 0, 0, 0], ["Cr", "4c", 0.25, 0.25, 0.25], ["Se", "8h", 0, 0.0223, 0.2505], ["Se", "8i", 0.2474, 0.25, 0.0161]], "relaxed_in": "r²SCAN", "starting_structure": "a calculated one from the Alexandria database"}, "values": {"conductivity_W_per_m_K": 2.3, "conductivity_by_axis_W_per_m_K": {"a": 2.5, "b": 2.1, "c": 2.3}, "isotopically_pure_conductivity_W_per_m_K": 2.3, "conductivity_in_100_nm_grains_W_per_m_K": 1.5, "conductivity_by_axis_within_one_100_nm_grain_W_per_m_K": {"a": 1.6, "b": 1.4, "c": 1.4}, "frequency_below_which_heat_is_carried_in_100_nm_grains_cm-1": {"50%": 43, "90%": 130}, "percent_of_heat_by_the_lowest_three_branches_in_100_nm_grains": 65, "lattice_thermal_diffusivity_mm2_per_s": 1.3, "isochoric_heat_capacity_MJ_per_m3_K": 1.79, "heat_carriers": {"median_free_path_nm": 45, "median_speed_km_per_s": 2.2, "median_lifetime_ps": 18, "percent_of_heat_capacity_that_carries_half_the_heat": 0.45}, "frequency_below_which_heat_is_carried_cm-1": {"50%": 35, "90%": 106}, "percent_of_heat_by_frequency_cm-1": {"0 to 20": 20, "20 to 40": 42, "40 to 60": 17, "60 to 80": 6, "80 to 100": 4, "100 to 120": 3, "120 to 140": 2, "140 to 160": 2, "over 160": 3}, "percent_of_heat_by_branch": {"1": 23, "2": 35, "3": 19, "4": 2, "5": 4, "6": 1, "7 to 42": 15}, "modes_that_carry_the_most_heat": [{"branch": 3, "at": "q = (1/7, 0, 0)", "equivalent_wavevectors": 2, "frequency_cm-1": 28, "speed_km_per_s": 4.4, "lifetime_ps": 45, "percent_of_heat": 4.2}, {"branch": 2, "at": "q = (0, 0, 1/5)", "equivalent_wavevectors": 2, "frequency_cm-1": 16, "speed_km_per_s": 2.6, "lifetime_ps": 120, "percent_of_heat": 3.6}, {"branch": 2, "at": "q = (1/7, 1/7, 0)", "equivalent_wavevectors": 4, "frequency_cm-1": 23, "speed_km_per_s": 2.5, "lifetime_ps": 69, "percent_of_heat": 3.5}, {"branch": 2, "at": "q = (1/7, 1/7, 1/5)", "equivalent_wavevectors": 8, "frequency_cm-1": 28, "speed_km_per_s": 2.5, "lifetime_ps": 37, "percent_of_heat": 3.3}, {"branch": 3, "at": "q = (1/7, 0, 1/5)", "equivalent_wavevectors": 4, "frequency_cm-1": 40, "speed_km_per_s": 4.4, "lifetime_ps": 20, "percent_of_heat": 3.1}, {"branch": 2, "at": "q = (0, 1/7, 0)", "equivalent_wavevectors": 2, "frequency_cm-1": 16, "speed_km_per_s": 2.6, "lifetime_ps": 95, "percent_of_heat": 3.1}, {"branch": 1, "at": "q = (0, 0, 1/5)", "equivalent_wavevectors": 2, "frequency_cm-1": 16, "speed_km_per_s": 2.5, "lifetime_ps": 98, "percent_of_heat": 2.9}, {"branch": 2, "at": "q = (1/7, 0, 0)", "equivalent_wavevectors": 2, "frequency_cm-1": 16, "speed_km_per_s": 2.6, "lifetime_ps": 80, "percent_of_heat": 2.6}], "heat_capacity_weighted_anharmonic_linewidth_percent_of_frequency": 3.8, "cubic_forces_at_classical_thermal_displacements_percent_of_harmonic": 26, "four_phonon_percent_of_heat_carrying_phonons_scattering": 12, "tunnelling_percent_of_conductivity": 10}, "ground_state": {"method": "r²SCAN", "program": "dft", "energy_above_hull_meV_per_atom": 43, "magnetic_order": "antiferromagnetic"}, "notes_on_the_results": {"notes": ["The conductivity would be 13% higher without four-phonon scattering, and unchanged in the relaxation-time approximation.", "Our own correction for the longest sound waves, which phono3py's mesh samples poorly, gives 16% of the conductivity.", "The grains' walls are taken to scatter every phonon. The conductivity in grains includes 0.23 W/(m K) of tunnelling, which was calculated again with the walls' scattering added to the modes' widths. The values by axis within one grain include tunnelling.", "Tunnelling isn't calculated again for the mean values without four-phonon scattering and with one isotope of each element, but is held at 0.23 W/(m K).", "By the fitted force constants, the lowest optical mode at Γ is 51 cm⁻¹, with 66% of its kinetic energy on In and 33% on Se (30% on Se2); and the lowest mode of the waves that double the cell, at q = (1/2, 0, 1/2), is 38 cm⁻¹, moving the atoms mostly along b, with 52% of its kinetic energy on In and 42% on Se (36% on Se2). Under 40 cm⁻¹ the fit can be off by tens of cm⁻¹, and can hide a weak instability. A mode can be low because its atoms are heavy, so these shares needn't show which atom is held most loosely.", "A separate calculation of its harmonic spectrum, by frozen waves, found no imaginary mode at its own wavevectors.", "The remaining notes are on the crystal's structure and ground state.", "Without a U, the gap in r²SCAN of a compound with moments on an open d shell can be several times too narrow."]}, "run_times": {"this_property": ["Drawing of randomly displaced supercells: 2 s on 4 vCPUs (AMD EPYC).", "r²SCAN single point, 54 runs (spin-polarised): from 51 s (84 atoms, 4 k-points) to 3.9 min (140 atoms, 2×2×2 k-mesh) on 16 vCPUs, summing to 99 min.", "PBEsol+U single point (28 atoms, 3×3×3 k-mesh, spin-polarised): 21 s on 4 vCPUs (Intel Xeon).", "PBEsol+U single point, 2 runs (28 atoms, spin-polarised): 21 s (64 k-points) and 21 s (72 k-points) on 16 vCPUs (AMD EPYC).", "PBEsol+U relaxation (28 atoms, 36 k-points, spin-polarised, 5 steps): 24 s on 16 vCPUs (AMD EPYC).", "PBEsol+U single point with band energies, 3 runs (28 atoms, 72 k-points, spin-polarised): from 39 s (bands at 27 k-points) to 48 s (bands at 74 k-points) on 16 vCPUs, summing to 2.2 min.", "PBEsol+U DFPT permittivity and Born charges with their ground state (28 atoms, 72 k-points, further k-points of its own for the field's response, spin-polarised): 6.7 min on 16 vCPUs (AMD EPYC).", "phono3py and FourPhonon, phonon Boltzmann transport with three-phonon scattering and randomly sampled four-phonon processes, after a fit of force constants to given forces (14 atoms, 490 three-phonon q-points): 3.4 min on 16 vCPUs (Intel Xeon).", "Together these used 30 vCPU-hours."]}}